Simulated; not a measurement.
{"formula": "AgZnCr4Se8", "space_group": "F-43m", "property": "magnetic moments under pressure", "method": {"name": "r²SCAN, from cells of slightly less and more volume with the shape and atoms relaxed, at 0 K", "program": "dft", "known_error": "In our tests of r²SCAN on three strongly magnetic metals, the net moment's fall with pressure was within 12% of the measured one in two of them, but three times too small in YFe₂, and in 29 crystals whose d ln m/d ln V was 1 or more, another meta-GGA found no magnetic order in half, and typically differed by a factor of two in the rest."}, "notes": ["The remaining notes are on the crystal's structure and ground state.", "Without a U, r²SCAN can turn an insulating sulfide or selenide with moments into a metal, as r²SCAN did GaV₄S₈ in our tests, though most such metals had no gap in HSE06 either.", "r²SCAN can give a metal moments that are too large, or that the real one lacks, and can choose the wrong order."], "values": {"log_moment_slope_with_log_volume": 0.55, "hydrostatic_bulk_modulus_GPa": 74.7}, "structure": {"cell": {"a": 10.609}, "sites": [["Ag", "4a", 0, 0, 0], ["Zn", "4c", 0.25, 0.25, 0.25], ["Cr", "16e", 0.6259, 0.6259, 0.6259], ["Se", "16e", 0.3844, 0.3844, 0.3844], ["Se", "16e", 0.8618, 0.8618, 0.8618]], "relaxed_in": "r²SCAN", "starting_structure": "a guess, made by putting other elements into another crystal's structure, and relaxing or resizing it with learned potentials"}, "ground_state": {"method": "r²SCAN", "program": "dft", "energy_above_hull_meV_per_atom": 6, "magnetic_order": "ferromagnetic"}, "notes_on_the_results": {"notes": ["With 2% less and more volume (steps of 0.02 in ln V), and the shape and atoms relaxed, in the same magnetic order, the pressure changes by +1.57 and −1.42 GPa, which is a bulk modulus of 74.7 GPa.", "The integral of the spin density's size, which is 1.05 μB per atom, changes by −1.09% when squeezed and by +1.11% when stretched, so d ln m/d ln V is 0.55. The net moment changes by 0.000 and −0.001 μB per formula unit.", "The remaining notes are on the crystal's structure and ground state.", "The ground state's Fermi level lies about 0.3 eV below a gap of about 0.8 eV, with 1 hole between them for every 14 atoms."]}, "run_times": {"this_property": ["r²SCAN relaxation in a fixed cell, 3 runs (14 atoms, 7×7×7 k-mesh, spin-polarised): from 37 s (2 steps) to 60 s (3 steps) on 16 vCPUs (AMD EPYC), summing to 2.3 min."]}}